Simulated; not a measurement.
{"formula": "YPd3Ga2", "space_group": "P6/mmm", "property": "relaxed structure and formation energy", "method": {"name": "r²SCAN", "program": "dft", "known_error": "On alloys and other crystals with few anions or none in our tests, it missed measured formation enthalpies by 0.05 eV per atom and volumes by 1.5% on average. Its competing phases and elements may have used any of our builds. Put on one zero, their energies agreed within 0.13 meV per atom in nine of ten, but about one magnetic run in fifty ended in another state."}, "notes": ["A learned potential took the relaxation's first steps, and DFT finished it. No distortion of lower symmetry was looked for, except any that an order of spins or orbitals brings, so the crystal may be unstable against one.", "The hull is built from a list of measured and predicted phases of these elements, in the same method. Most of those were relaxed by a learned potential and then loosely by DFT, which in a few left the potential's cell as it was.", "In our tests the cohesive energies of 22 transition metals missed by 0.4 eV per atom on average, and a compound carries its elements' errors in proportion.", "The states at the Fermi level are averaged over about 0.1 eV.", "The formation energy is relative to hcp Y (ferromagnetic in r²SCAN, unlike the real metal; the moments lower that metal by about 40 meV per Y atom), fcc Pd (ferromagnetic in r²SCAN, unlike the real metal; the moments lower that metal by about 10 meV per Pd atom) and α-Ga."], "values": {"formation_energy_eV_per_atom": -0.804, "energy_above_hull_meV_per_atom": 49, "cohesive_energy_eV_per_atom": 4.49, "band_gap_eV": 0.0, "states_at_fermi_level_per_eV_per_atom": 0.53, "unenhanced_sommerfeld_coefficient_mJ_per_K2_per_mol_of_atoms": 1.24, "density_g_per_cm3": 8.67, "volume_Å3_per_atom": 17.48, "magnetic_order": "none", "dimensions_of_bonding": 3, "is_polar": false, "nearest_neighbours_Å": {"Pd–Ga": 2.54, "Y–Ga": 3.19}, "neighbours": {"Y": "6 Ga at 3.19 Å, 12 Pd at 3.40 Å and 2 Y at 3.96 Å", "Pd": "4 Ga at 2.54 Å, 4 Pd at 2.77 Å and 4 Y at 3.40 Å [icosahedron]", "Ga": "6 Pd at 2.54 Å, 3 Y at 3.19 Å and 3 Ga at 3.19 Å"}, "lowest_mixture_of_other_formulas": [{"formula": "YPd6Ga4", "space_group": "P-6m2", "share_of_atoms": 0.458, "formation_energy_eV_per_atom": -0.785, "structure_is_from": "Alexandria"}, {"formula": "Y2Pd4Ga3", "space_group": "Cmce", "share_of_atoms": 0.375, "formation_energy_eV_per_atom": -0.884, "structure_is_from": "Alexandria"}, {"formula": "YPd2Ga", "space_group": "Pnma", "share_of_atoms": 0.167, "formation_energy_eV_per_atom": -0.921, "structure_is_from": "the Materials Project"}], "energy_above_that_mixture_meV_per_atom": 41}, "structure": {"cell": {"a": 5.533, "c": 3.957}, "sites": [["Y", "1a", 0, 0, 0], ["Pd", "3g", 0.5, 0, 0.5], ["Ga", "2c", "1/3", "2/3", 0]], "relaxed_in": "r²SCAN", "before_relaxation": {"source": "a calculated one from the Alexandria database", "space_group": "P6/mmm", "cell": {"a": 5.553, "c": 4.029}, "sites": [["Y", "1a", 0, 0, 0], ["Pd", "3g", 0.5, 0, 0.5], ["Ga", "2c", "1/3", "2/3", 0]]}}, "notes_on_the_results": {"notes": ["The crystal lies 49 meV per atom above another structure of this formula, one from Alexandria in space group P6_3/mmc. That structure has a formation energy of −0.853 eV per atom and 17.1 Å³ per atom, and is listed with 12 atoms in its primitive cell. On its own mesh of k-points, that structure's gap is zero in r²SCAN.", "The relaxed crystal is itself among the listed phases, one built by analogy with a form of YNi₃Ga₂.", "No lower state came from starting with parallel or opposed spins."]}, "run_times": {"relaxation_and_ground_state": ["The learned potential PET-MAD, first guess at the structure, which DFT may not use (6 atoms): 25 s on 4 vCPUs (AMD EPYC).", "r²SCAN single point, 10 runs: from 7 s (6 atoms, 480 k-points, light settings) to 17 s (12 atoms, 245 k-points, spin-polarised, light settings) on 4 vCPUs (Intel Xeon), summing to 1.7 min.", "r²SCAN single point, 2 runs (12 atoms, spin-polarised, light settings): 17 s (240 k-points) and 19 s (216 k-points) on 16 vCPUs (Intel Xeon).", "r²SCAN relaxation (6 atoms, 490 k-points, 6 steps): 20 s on 4 vCPUs (Intel Xeon).", "r²SCAN relaxation (6 atoms, 1,053 k-points, 6 steps): 9 s on 16 vCPUs (Intel Xeon).", "r²SCAN single point with band energies (6 atoms, 490 k-points, bands at 185 k-points): 12 s on 4 vCPUs (Intel Xeon).", "Together these used 23 vCPU-minutes."]}}